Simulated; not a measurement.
{"formula": "AgMgVO4", "space_group": "I-4", "property": "refractive index and optical absorption", "method": {"name": "r²SCAN by independent particles, moved to HSE06's gap, without excitons, local fields, phonons or spin–orbit coupling", "program": "dft", "known_error": "In our tests on 54 crystals with direct gaps over 1.2 eV, it missed the refractive index measured below the gap by 3% on average, while Abbe numbers were about a quarter too high, and absorption near the edge was often only half the measured."}, "notes": ["The onsets share the error of HSE06's gap. In our tests on 35 oxides of early transition metals to which it gave over 4 eV, HSE06's gap was always wider than the measured one, mostly an edge of absorption, by 1.0 eV on average.", "Coordinates of k are in the reciprocal axes of the conventional cell.", "The remaining notes are on the crystal's structure and ground state.", "r²SCAN puts Cu's and Ag's filled d levels too high, so such a compound's gap is typically 0.8 to 1.5 eV too narrow, and can close."], "caution": "Some of these results are doubtful; see the notes after them.", "structure": {"cell": {"a": 5.138, "c": 8.189}, "sites": [["Ag", "2a", 0, 0, 0], ["Mg", "2b", 0, 0, 0.5], ["V", "2c", 0, 0.5, 0.25], ["O", "8g", 0.157, 0.2772, 0.3706]], "relaxed_in": "r²SCAN", "starting_structure": "a calculated one from the Alexandria database"}, "values": {"refractive_index_at_long_wavelengths": 1.88, "electronic_permittivity": 3.54, "refractive_index_at_589_nm": 1.94, "refractive_index_at_589_nm_by_polarisation": {"across c": 1.92, "along c": 1.96}, "birefringence_at_long_wavelengths": 0.03, "birefringence_at_589_nm": 0.038, "abbe_number": 22, "onset_of_direct_absorption_at_1_per_μm_eV": 4.18, "onset_above_band_gap_eV": 0.04, "onset_of_direct_absorption_at_10_per_μm_eV": 4.37, "direct_absorption_at_589_nm_per_μm": 0, "efficiency_of_an_ideal_solar_cell_0.5_μm_thick_by_direct_absorption_percent": 0.0}, "ground_state": {"method": "r²SCAN", "program": "dft", "energy_above_hull_meV_per_atom": 62, "magnetic_order": "none"}, "notes_on_the_results": {"notes": ["Every transition is moved up by 1.30 eV, which makes the least direct gap 4.18 eV, as in HSE06. The band gap in HSE06 is 4.13 eV, and without phonons nothing is absorbed between the two.", "The transition across r²SCAN's least direct gap, at the zone-boundary point k = (0, 0, 1), is weak: its Kane energy 2|p|²/m is 0.36 eV, as a mean over polarisations (0.00 across c and 1.1 along c). The first transition at that point whose mean Kane energy is 1 eV or more lies 1.96 eV higher.", "The polarisations' onsets lie close together: their spread, from where one reaches 1 per μm to where all do, is 0.04 eV.", "Up to 11 eV, the mean ε₂, smoothed by 0.1 eV, has peaks of 3.4 at 4.8 eV, 3.9 at 7.2 eV, 4.5 at 8.5 eV and 5.6 at 9.2 eV.", "Spin–orbit coupling, which is left out, narrows the band gap by 0.06 eV, and may move the onsets by as much.", "The remaining notes are on the crystal's structure and ground state.", "Another structure of this formula, one from the Materials Project in space group Pnma, lies 51 meV per atom below the crystal."]}, "run_times": {"this_property": ["HSE06 single point with band energies (7 atoms, 5×5×5 k-mesh, bands at 6 k-points): 13 s on 16 vCPUs (AMD EPYC).", "r²SCAN single point with independent-particle optics (7 atoms, 144 k-points, 36-point k-mesh for the optics, 62 bands, k·p interpolation between the k-points): 28 s on 4 vCPUs (AMD EPYC).", "r²SCAN single point with independent-particle optics (7 atoms, 144 k-points, 1 k-point for the optics, 18 empty bands): 11 s on 4 vCPUs (AMD EPYC).", "Together these used 6.1 vCPU-minutes."]}}